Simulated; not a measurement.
{"subject": "a clean grain boundary", "material": "Sn (β-tin)", "boundary": "(212) twin boundary", "method": "Plane-wave PAW DFT in our DFT code, at 0 K, without vibrations or spin–orbit coupling. The cell is a periodic bicrystal of 84 atoms, with two equivalent boundaries about 15 Å apart. r²SCAN relaxed its atoms (to 0.01 eV/Å, from a shaken start in place of the program's test for saddles) and its third vector, with the other two held at r²SCAN's bulk lattice. The boundary's energy is the bicrystal's excess over the perfect crystal, on the same k-points in the plane. The work of separation is the energy to part one boundary into two faces in the same repeat, so it has no plastic work and no larger reconstruction. The faces are as the cut leaves them, and may keep part of the boundary. r²SCAN relaxed the faces on a coarser mesh, and their energy is on the bicrystal's. The values in PBEsol and RPBE are single points on r²SCAN's structures, scaled evenly to each method's own bulk volume. The bicrystal's mesh has 42 k-points, a Gaussian smearing of 0.15 eV is extrapolated to none, and the smooth cutoff's middle is 450 eV in r²SCAN, 450 eV in PBEsol and 450 eV in RPBE. The search for lower electronic states was on for these energies.", "search": "Potentials only proposed the structures. 10,778 trials, many with annealing, varied the grains' slide and the boundary's number of atoms, in repeats of up to 2 coincidence cells. Most ran on the learned potential NEP89, and the learned potential PET-MAD ranked the best. The first two searches, which were independent, ended on the same energy. r²SCAN relaxed 6 candidates, and this is the lowest that ended soundly, or the simplest within 0.003 J/m² plus 0.7% of it. The cut is the weakest that the potential found among 63 flat and wavy ones, with the two weakest compared in r²SCAN.", "lab_check": "This sort missed its lab check, of clean boundaries in metals. The median of three of our higher-energy boundaries stood for a polycrystal. The energies were measured hot, and ours are at 0 K. Works of separation are unchecked.", "our_tests": "These are of samples from all our crystals. Of 62 boundaries searched again, about three times as long and from other seeds, 4 fell by 3 to 5% in energy and no other by over 1%. In 30, grains 1.7 times as thick changed the energy by 1.3% on average (at most 6.5%), and the excess volume by 0.03 Å (10% of its mean). Relaxing 13 again, with no symmetry and the program's own tolerances and test for saddles, left 12 within 0.5%, while one grain of the other transformed. On six, VASP's r²SCAN was within 3% of our DFT code's in the work of separation, and in the energy within 4%, or 0.003 J/m² for a twin of 0.02.", "doubts": ["In our r²SCAN single points α-tin lies about 0.12 eV an atom below β-tin, and the simple hexagonal form only 0.006 above, so open or wide cores may be favoured.", "Some of these results are doubtful; see the notes after them."], "geometry": {"relation": "The upper grain is the lower one turned by 180° about the boundary's normal.", "disorientation_deg": 63, "lower_grain's_directions": {"x": "[10-1]"}, "r²SCAN_lattice_constants_A": [5.883, 5.883, 3.189], "in_series": ["twins by 180° about the boundary's normal"]}, "boundary_energy_J_m2": {"r²SCAN": 0.267, "PBEsol": 0.277, "RPBE": 0.187}, "work_of_separation_J_m2": {"r²SCAN": 0.74, "PBEsol": 0.95, "RPBE": 0.47}, "agreement": "The methods agree on the sign of the boundary's energy, and span 34% of r²SCAN's value. The methods agree on the sign of the work of separation, and span 65% of r²SCAN's value.", "r²SCAN_plain_faces": {"about": "r²SCAN relaxed the perfect crystal's slab, 14 Å thick or more and in its smallest repeat, at the flat cut on this plane that the potential found weakest. Where the grains' planes differ, it's the mean of their two slabs. The work to those faces is the work of that cleaving less the boundary's energy. ", "work_of_cleaving_the_perfect_crystal_J_m2": 0.99, "work_of_separation_to_those_faces_J_m2": 0.72}, "r²SCAN_form": {"about": "A bond joins atoms within 4.12 Å. An atom is disturbed if its nearest shells, of twelve or more atoms, lie, as a root mean square, over a tenth of the shortest bond from their places in either grain. A hole's radius is the distance from its middle to the nearest nucleus. Counts are for one boundary.", "excess_volume_A3_per_A2": 0.24, "repeat_in_coincidence_cells": 1, "repeat's_area_A2": 80.9, "the_boundary's_plane_is": "a glide plane", "disturbed_atoms_per_nm2": 27.2, "net_bonds_missing_per_nm2": 4.9, "bonds_cut_in_separation_per_nm2": 28.4, "shortest_distances_A": {"bicrystal": {"Sn–Sn": 2.95}, "bulk": {"Sn–Sn": 3.05}}, "roomiest_hole's_radius_A": {"bicrystal": 2.58, "bulk": 2.27}}, "r²SCAN_sites": {"about": "The 12 most disturbed of the boundary's unlike sites, and then the bulk's.", "columns": ["element", "height_over_the_boundary_A", "in_each_repeat", "bonds", "shortest_bond_A", "mean_bond_A", "voronoi_volume_A3", "bader_charge_e"], "rows": [["Sn", 0.93, 2, 11, 2.97, 3.41, 26.9, -0.05], ["Sn", 0.75, 2, 10, 2.95, 3.4, 28.3, 0.02], ["Sn", 0.37, 2, 8, 3.03, 3.36, 30.7, 0.02], ["Sn", 0.89, 2, 10, 2.99, 3.48, 30.1, -0.03], ["Sn", 1.9, 2, 9, 2.98, 3.3, 27.0, 0.03], ["Sn", 2.83, 2, 8, 2.95, 3.26, 28.5, -0.01], ["Sn", 3.05, 2, 10, 3.03, 3.39, 28.6, 0.03], ["Sn", 1.79, 2, 10, 2.98, 3.4, 28.2, 0.0], ["Sn", 3.09, 2, 9, 2.95, 3.33, 28.2, -0.01], ["Sn", 3.67, 2, 10, 3.0, 3.4, 28.0, 0.0], ["Sn", 3.86, 2, 11, 3.07, 3.47, 28.5, -0.01], ["Sn", 4.6, 2, 10, 3.0, 3.4, 27.4, 0.01], ["Sn", "bulk", null, 10, 3.05, 3.37, 27.6, 0.0]]}, "r²SCAN_other_forms": [{"repeat_in_coincidence_cells": 1, "boundary_energy_J_m2": 0.271, "excess_volume_A3_per_A2": 0.47}, {"repeat_in_coincidence_cells": 1, "boundary_energy_J_m2": 0.278, "excess_volume_A3_per_A2": 0.22}], "r²SCAN_structure": {"about": "The relaxed bicrystal, in Cartesian Å. One boundary lies at z = 14.56, and the other at about 0.", "cell": [[6.692, 0.0, 0.0], [1.519, 12.096, 0.0], [0.0, 0.0, 29.113]], "atoms": ["Sn 5.29 12.03 0.37", "Sn 1.82 9.35 0.75", "Sn 3.64 3.03 0.89", "Sn 0.80 0.17 0.93", "Sn 6.87 5.90 1.79", "Sn 6.46 2.85 1.90", "Sn 3.12 5.63 2.56", "Sn 3.77 8.59 2.83", "Sn 6.73 11.60 3.05", "Sn 6.71 8.57 3.09", "Sn 2.21 2.38 3.67", "Sn 3.28 11.44 3.86", "Sn 5.40 5.17 4.55", "Sn 5.06 2.17 4.60", "Sn 1.66 4.95 5.26", "Sn 2.04 7.99 5.30", "Sn 5.11 7.87 5.94", "Sn 5.48 10.89 5.99", "Sn 1.75 10.78 6.45", "Sn 0.64 1.70 6.53", "Sn 3.90 4.53 7.28", "Sn 3.55 1.52 7.28", "Sn 6.81 4.35 8.03", "Sn 7.22 7.36 8.11", "Sn 3.49 7.25 8.56", "Sn 3.86 10.28 8.61", "Sn 6.93 10.15 9.26", "Sn 5.79 1.10 9.30", "Sn 2.39 3.88 9.96", "Sn 2.05 0.87 10.01", "Sn 5.69 6.70 10.70", "Sn 5.24 3.66 10.88", "Sn 2.26 9.58 11.46", "Sn 2.25 6.55 11.51", "Sn 5.21 9.55 11.72", "Sn 4.33 0.42 12.00", "Sn 0.99 3.20 12.65", "Sn 0.58 0.15 12.77", "Sn 6.65 5.87 13.63", "Sn 3.81 3.02 13.66", "Sn 7.15 8.79 13.81", "Sn 3.68 6.11 14.19", "Sn 2.92 0.06 14.93", "Sn 6.39 2.75 15.30", "Sn 4.57 9.07 15.45", "Sn 7.41 11.92 15.49", "Sn 1.34 6.20 16.34", "Sn 1.75 9.25 16.46", "Sn 5.09 6.46 17.12", "Sn 4.45 3.50 17.39", "Sn 1.49 0.50 17.60", "Sn 1.50 3.53 17.65", "Sn 6.00 9.71 18.23", "Sn 4.93 0.65 18.41", "Sn 2.81 6.92 19.11", "Sn 3.15 9.93 19.16", "Sn 6.55 7.15 19.82", "Sn 6.17 4.10 19.85", "Sn 3.10 4.23 20.50", "Sn 2.73 1.20 20.55", "Sn 6.46 1.31 21.00", "Sn 7.57 10.40 21.08", "Sn 4.31 7.57 21.83", "Sn 4.66 10.58 21.84", "Sn 1.40 7.74 22.59", "Sn 0.99 4.74 22.67", "Sn 4.72 4.85 23.12", "Sn 4.35 1.82 23.17", "Sn 1.28 1.95 23.82", "Sn 2.42 11.00 23.85", "Sn 5.82 8.22 24.51", "Sn 6.16 11.22 24.56", "Sn 2.52 5.39 25.26", "Sn 2.97 8.43 25.44", "Sn 5.95 2.52 26.02", "Sn 5.97 5.55 26.07", "Sn 3.01 2.54 26.28", "Sn 3.88 11.68 26.55", "Sn 7.22 8.90 27.21", "Sn 7.63 11.95 27.33", "Sn 1.56 6.22 28.18", "Sn 4.40 9.08 28.22", "Sn 1.06 3.30 28.37", "Sn 4.53 5.98 28.74"]}, "notes_on_the_results": {"doubts": ["The grains are distorted even in their middles (an atom's neighbours lie up to 0.20 Å from their places), so the two boundaries interact. ", "Its other forms may differ from it only in their grains' thickness.", "52% of the cell's atoms fit neither grain, so this is a wide layer, perhaps of another phase, whose energy needn't be a sharp boundary's and may depend on the cell."]}, "run_times": ["search for the boundary's low forms, on the learned potential NEP89 (in LAMMPS) and the learned potential PET-MAD, 4 runs: 876 to 1,168 s each on 16 vCPUs (AMD EPYC, Intel Xeon).", "r²SCAN relaxation of the bulk, in our DFT code (2 atoms): 117 s on 16 vCPUs (AMD EPYC).", "r²SCAN relaxation of one form of the boundary, with single points of it and of the perfect crystal, in our DFT code, 3 runs (84 atoms): 337 to 954 s each on 16 vCPUs (AMD EPYC, Intel Xeon).", "r²SCAN relaxation of one form of the boundary, with single points of it and of the perfect crystal, in our DFT code, 3 runs (84 to 168 atoms): 30 to 35 s each on one H100.", "r²SCAN single points of the bicrystal and the perfect crystal, in our DFT code (84 atoms): 22 s on one H100.", "search for the weakest cut, on the learned potential PET-MAD (84 atoms): 99 s on 16 vCPUs (AMD EPYC).", "r²SCAN relaxation and single point of the cleaved cell, in our DFT code, 2 runs (84 atoms): 30 to 33 s each on one H100.", "PBEsol relaxation of the bulk, in our DFT code (2 atoms): 77 s on 16 vCPUs (AMD EPYC).", "PBEsol single points of the bicrystal and the perfect crystal, in our DFT code (84 atoms): 221 s on 16 vCPUs (AMD EPYC).", "PBEsol single point of the cleaved cell, in our DFT code (84 atoms): 460 s on 16 vCPUs (Intel Xeon).", "RPBE relaxation of the bulk, in our DFT code (2 atoms): 103 s on 16 vCPUs (AMD EPYC).", "RPBE single points of the bicrystal and the perfect crystal, in our DFT code (84 atoms): 212 s on 16 vCPUs (AMD EPYC).", "RPBE single point of the cleaved cell, in our DFT code (84 atoms): 518 s on 16 vCPUs (Intel Xeon).", "r²SCAN single points of the bicrystal and the perfect crystal, in our DFT code, 2 runs (84 atoms): 542 to 1,403 s each on 16 vCPUs (Intel Xeon).", "search for the perfect crystal's weakest flat cut, on the learned potential PET-MAD (42 atoms): 26 s on 8 vCPUs (AMD EPYC).", "r²SCAN relaxation and single point of the cleaved cell, in our DFT code (42 atoms): 201 s on 16 vCPUs (AMD EPYC)."]}